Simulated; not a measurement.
{"formula": "NaAc2WO6", "space_group": "R-3", "property": "magnetocrystalline anisotropy and orbital moments", "method": {"name": "r²SCAN with spin–orbit coupling", "program": "dft", "known_error": "Our tests hardly cover such a crystal, and so don't give its error."}, "notes": ["With 4d and 5d ions we have set three insulators against measurements, whose sizes are uncertain by a factor of two or three. For SrRu₂O₆ and NaOsO₃ r²SCAN gave the measured easy axis, but a smaller size, by up to about five times, or fifteen with canting left out. For (NH₄)₂ReF₆, with rubidium standing in for its ammonium, it gave about twice the size that a powder's susceptibility suggests, and the other sign.", "The finest k-mesh has 343 points, with a smearing of 0.05 eV.", "The anisotropy is for 0 K, and includes the dipolar energy.", "The remaining notes are on the crystal's structure and ground state.", "The gap in r²SCAN+U may be too narrow, but a U on Mo or W can also open a gap in a crystal that is really a metal.", "The magnetic orders were compared without spin–orbit coupling, which is strong on W, and can change which is lowest.", "r²SCAN+U can choose the wrong magnetic order, or give one to a crystal that really has none.", "A U can give moments to a compound with one d electron that really has none, as it does the metal SrVO₃, and VO₂, whose ions really pair."], "caution": "Some of these results are doubtful; see the notes after them.", "values": {"spin_magnetisation_T": 0.08}, "structure": {"cell": {"a": 5.966, "c": 13.671}, "sites": [["Na", "3a", 0, 0, 0], ["Ac", "6c", 0, 0, 0.2518], ["W", "3b", 0, 0, 0.5], ["O", "18f", 0.0285, 0.4295, 0.2458]], "relaxed_in": "r²SCAN+U (U = 3 eV on W)", "starting_structure": "a calculated one from the Alexandria database"}, "ground_state": {"method": "r²SCAN+U", "program": "dft", "energy_above_hull_meV_per_atom": 0, "magnetic_order": "ferromagnetic"}, "notes_on_the_results": {"notes": ["These values may be far off, even in sign, since it is an insulator whose W has 1 of one spin's d orbitals, and none of the other's, over 80% full.", "The anisotropy is from self-consistent runs with spin–orbit coupling, since second variation fails for it. In r²SCAN, without the coupling, the spin moments within atomic spheres are W 0.40 μB. This calculation leaves out the U, so its moments and gap differ from the ground state's. Without spin–orbit coupling, and on a rough k-mesh, the gap is about 0.6 eV. With the coupling, the narrowest in the self-consistent runs is 0.59 eV.", "The spins come out lying in the plane at right angles to c. Along c they cost 2.96 meV per magnetic atom more, so K = −3.37 MJ/m³.", "No orbital moments are given, since they come from second variation, which fails for this crystal.", "The anisotropy field 2|K|/M would be 102.1 T, but no field, magnetic hardness or energy product is given as a value where μ₀M is under 0.2 T.", "The remaining notes are on the crystal's structure and ground state.", "The lowest calculated mixture of competing phases rests on the fitted energy of W, with which that metal's compounds are usually off by 0.1 eV for each of its atoms, and seldom by over 0.3. Alloys and other metal-rich compounds of W are left out in r²SCAN+U, and one of them might lower the mixture."]}, "run_times": {"this_property": ["r²SCAN single point with force-theorem magnetic anisotropy, stopped by an error (10 atoms, 4×4×4 k-mesh, spin-polarised): 12 s on 16 vCPUs (Intel Xeon).", "r²SCAN single point, 2 runs (10 atoms, spin-polarised): 33 s (4×4×4 k-mesh) and 52 s (5×5×5 k-mesh) on 4 vCPUs (Intel Xeon).", "pymatgen, Ewald sums of magnetic dipoles: 2 s on 4 vCPUs (AMD EPYC).", "r²SCAN+SOC single point, 4 runs (10 atoms): from 35 s (5×5×5 k-mesh) to 5.6 min (7×7×7 k-mesh) on 16 vCPUs (Intel Xeon), summing to 10 min.", "Together these used 2.9 vCPU-hours."]}}